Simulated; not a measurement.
{"formula": "NaBi3O2(AsO4)2", "space_group": "P1", "property": "electric field gradients and quadrupole couplings", "method": {"name": "r²SCAN", "program": "dft", "known_error": "In our tests on 74 crystals, 83 quadrupole couplings of various elements lay typically 10% from the measured ones, and within 25% four times in five, though small ones can be far off."}, "notes": ["The gradients are for atoms at rest. Vzz is the tensor's principal value of largest size. A coupling is the size of eQVzz/h, for the isotope's tabulated quadrupole moment Q (Stone, IAEA, INDC(NDS)-0833, 2021, and for Bi arXiv:2503.19488). A site's number counts its element's sites in the structure's order. The gradients are calculated with harder PAW data than usual, which can change the gradients at elements other than Bi by about a tenth.", "Spin–orbit coupling is left out, which can move the gradients at and beside Bi. In our tests it moved some heavy elements' by next to nothing, and Bi's in Bi₂Se₃ by over half.", "The remaining notes are on the crystal's structure and ground state.", "With spin–orbit coupling a gap in r²SCAN is usually too narrow, so it needn't be nearer the real one than the gap without."], "caution": "Some of these results are doubtful; see the notes after them.", "values": {"sites": {"Na": {"Vzz_1e21_V_per_m2": -0.63, "asymmetry": 0.38, "isotope": "23Na", "quadrupole_coupling_size_MHz": 1.58, "highest_NQR_line_MHz": 0.81}, "Bi1": {"Vzz_1e21_V_per_m2": 50.0, "asymmetry": 0.82, "Vzz_axis": "at 88° to its shortest bond (to O)", "isotope": "209Bi", "quadrupole_coupling_size_MHz": 510, "highest_NQR_line_MHz": 80.1}, "Bi2": {"Vzz_1e21_V_per_m2": -57.6, "asymmetry": 0.2, "Vzz_axis": "at 13° to its shortest bond (to O)", "isotope": "209Bi", "quadrupole_coupling_size_MHz": 588, "highest_NQR_line_MHz": 97.7}, "Bi3": {"Vzz_1e21_V_per_m2": -39.3, "asymmetry": 0.46, "Vzz_axis": "towards a neighbouring O", "isotope": "209Bi", "quadrupole_coupling_size_MHz": 401, "highest_NQR_line_MHz": 65.8}, "As1": {"Vzz_1e21_V_per_m2": -4.39, "asymmetry": 0.44, "isotope": "75As", "quadrupole_coupling_size_MHz": 33.0, "highest_NQR_line_MHz": 17.0}, "As2": {"Vzz_1e21_V_per_m2": -5.67, "asymmetry": 0.93, "isotope": "75As", "quadrupole_coupling_size_MHz": 42.7, "highest_NQR_line_MHz": 24.2}, "O1": {"Vzz_1e21_V_per_m2": 13.4, "asymmetry": 0.02, "isotope": "17O", "quadrupole_coupling_size_MHz": 8.26, "highest_NQR_line_MHz": 2.48}, "O2": {"Vzz_1e21_V_per_m2": 12.0, "asymmetry": 0.12, "isotope": "17O", "quadrupole_coupling_size_MHz": 7.42, "highest_NQR_line_MHz": 2.22}, "O3": {"Vzz_1e21_V_per_m2": 11.1, "asymmetry": 0.51, "isotope": "17O", "quadrupole_coupling_size_MHz": 6.86, "highest_NQR_line_MHz": 1.97}, "O4": {"Vzz_1e21_V_per_m2": -7.34, "asymmetry": 0.26, "isotope": "17O", "quadrupole_coupling_size_MHz": 4.54, "highest_NQR_line_MHz": 1.35}, "O5": {"Vzz_1e21_V_per_m2": 11.5, "asymmetry": 0.08, "isotope": "17O", "quadrupole_coupling_size_MHz": 7.14, "highest_NQR_line_MHz": 2.14}, "O6": {"Vzz_1e21_V_per_m2": 12.0, "asymmetry": 0.39, "isotope": "17O", "quadrupole_coupling_size_MHz": 7.42, "highest_NQR_line_MHz": 2.16}, "O7": {"Vzz_1e21_V_per_m2": 11.8, "asymmetry": 0.55, "isotope": "17O", "quadrupole_coupling_size_MHz": 7.3, "highest_NQR_line_MHz": 2.08}, "O8": {"Vzz_1e21_V_per_m2": 13.1, "asymmetry": 0.36, "isotope": "17O", "quadrupole_coupling_size_MHz": 8.11, "highest_NQR_line_MHz": 2.37}, "O9": {"Vzz_1e21_V_per_m2": -7.99, "asymmetry": 0.3, "isotope": "17O", "quadrupole_coupling_size_MHz": 4.95, "highest_NQR_line_MHz": 1.46}, "O10": {"Vzz_1e21_V_per_m2": 12.3, "asymmetry": 0.42, "isotope": "17O", "quadrupole_coupling_size_MHz": 7.59, "highest_NQR_line_MHz": 2.2}}}, "structure": {"cell": {"a": 5.463, "b": 7.152, "c": 7.142, "alpha": 66.12, "beta": 85.12, "gamma": 68.15}, "sites": [["Na", "1a", 0, 0, 0], ["Bi", "1a", 0.0735, 0.0465, 0.4682], ["Bi", "1a", 0.4403, 0.3043, 0.6121], ["Bi", "1a", 0.6258, 0.7256, 0.866], ["As", "1a", 0.3304, 0.3583, 0.0684], ["As", "1a", 0.7231, 0.6893, 0.3737], ["O", "1a", -0.0197, 0.7523, 0.3992], ["O", "1a", 0.0624, 0.3109, 0.0358], ["O", "1a", 0.2598, 0.6319, -0.0045], ["O", "1a", 0.2831, 0.0317, 0.7285], ["O", "1a", 0.4432, 0.2146, 0.3204], ["O", "1a", 0.4893, 0.736, 0.542], ["O", "1a", 0.5732, 0.2816, 0.919], ["O", "1a", 0.5763, 0.8292, 0.1332], ["O", "1a", 0.7835, 1.0086, 0.6985], ["O", "1a", 0.8162, 0.4111, 0.4468]], "relaxed_in": "r²SCAN", "starting_structure": "a guess, made by putting other elements into another crystal's structure, and relaxing or resizing it with learned potentials"}, "ground_state": {"method": "r²SCAN", "program": "dft", "energy_above_hull_meV_per_atom": 0, "magnetic_order": "none"}, "notes_on_the_results": {"notes": ["By Löwdin's projections, Bi1's p orbital along the axis of Vzz holds 0.45 electrons, and the two across it 0.54 each on average; Bi2's p orbital along the axis of Vzz holds 0.63 electrons, and the two across it 0.49 each on average; Bi3's p orbital along the axis of Vzz holds 0.59 electrons, and the two across it 0.49 each on average. These counts move charge from anions to cations, so they compare only between sites with like neighbours, and to about 0.03 electron. In our tests an imbalance of under 0.2 electron followed the gradient poorly.", "Where the asymmetry is near 1, Vzz's sign and axis say little.", "The remaining notes are on the crystal's structure and ground state.", "Without spin–orbit coupling, a wide gap in r²SCAN of an oxide of Bi is typically within about 10% of the measured edge of absorption."]}, "run_times": {"this_property": ["r²SCAN single point with electric field gradients (16 atoms, 175 k-points, 800 eV cutoff): 56 s on 16 vCPUs (Intel Xeon).", "r²SCAN single point (16 atoms, 175 k-points): 21 s on 16 vCPUs (AMD EPYC).", "Together these used 21 vCPU-minutes."]}}